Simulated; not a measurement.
{"formula": "AgCuPdO4", "space_group": "Imma", "property": "magnetic ground state among collinear orders", "method": {"name": "r²SCAN", "program": "dft", "known_error": "On oxides and halides that come out as metals without a U in our tests, it told rightly whether a magnet has a net moment or is an antiferromagnet in 25 of 44, and gave moments to 32 of 38 that have no magnetic order. Its competing phases and elements may have used one too. Put on one zero, their energies agreed within 0.13 meV per atom in nine of ten, but about one magnetic run in fifty ended in another state."}, "notes": ["The moments are spins alone, and a site's is that within a sphere whose radius is about 0.4 of its atom's shortest bond.", "A label such as O2 counts that element's sites, in the structure's order.", "The polarisation is averaged over about 0.1 eV.", "r²SCAN binds monovalent Cu in oxides too weakly against divalent Cu and the metal, by about 0.1 eV for each Cu atom in our test against measurement. So it makes Cu₂O unstable against CuO and Cu, though the real one is stable.", "Without a U, r²SCAN can turn an insulating oxide or halide with moments into a metal.", "r²SCAN can give a metal moments that are too large, or that the real one lacks, and can choose the wrong order."], "caution": "Some of these results are doubtful; see the notes after them.", "values": {"magnetic_order": "ferromagnetic", "kind_of_order_is_decided_in_this_method": false, "net_moment_μB_per_formula_unit": 0.05, "magnetisation_T": 0.007, "site_moments_μB": {"Ag": -0.05, "Cu": 0.15, "O2": -0.03}, "spin_polarisation_at_fermi_level_percent": 60, "list_of_orders": [{"order": "parallel spins", "energy_meV_per_magnetic_atom": 0}, {"order": "no moments", "energy_meV_per_magnetic_atom": 2.9}]}, "structure": {"cell": {"a": 5.585, "b": 6.172, "c": 9.596}, "sites": [["Ag", "4e", 0, 0.25, 0.6666], ["Cu", "4c", 0.25, 0.25, 0.25], ["Pd", "4a", 0, 0, 0], ["O", "8h", 0, 0.0498, 0.2085], ["O", "8i", 0.2296, 0.25, 0.996]], "relaxed_in": "r²SCAN", "starting_structure": "a calculated one from the Alexandria database"}, "ground_state": {"method": "r²SCAN", "program": "dft", "energy_above_hull_meV_per_atom": 39}, "notes_on_the_results": {"notes": ["By their coarse meshes of k-points, the list's energies can be several meV off.", "The magnetic order is undecided, since the lowest states are too close to rank with confidence. The values are for one of them.", "This is the lowest state found from seven collinear starts. The list's distances and energies, per Cu, are from rougher runs with fewer k-points, on the structure relaxed from parallel spins. With the full k-points, and relaxed only where that promised a gain, the best other state lies 3.0 meV per Cu higher.", "It isn't a half-metal: the minority spin has a gap of 0.13 eV, but the Fermi level lies 0.06 eV below it."]}}